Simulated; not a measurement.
{"formula": "C22H26Br2N2O2", "space_group": "P-1", "property": "orbital make-up of the electronic states", "method": {"name": "r²SCAN+rVV10, with Löwdin's projections of the states", "program": "our DFT code", "known_error": "In our tests on 61 crystals, our DFT code and VASP agreed within 0.05 eV on a centre and 1 point on a share nine times in ten, but another choice of orbitals often changes a share by 10 to 60% of itself, and typically moves a centre by 0.1 eV, or by 0.3 for an early metal's d and 0.7 for a metal's p."}, "notes": ["Our DFT code projects the states on free atoms' orbitals, made orthogonal by Löwdin's method, and our own script averages over energy, so counts and shares are approximate.", "A shell's centre is the mean energy of the middle 80% of its filled states, over all its element's atoms, and its marks are the means around their 10% and 90% points. Its count includes its share of the bonds, so a formally empty shell has one too.", "What a shell has below the lowest energy that is counted, as in the 2s bands of N, O and F, is left out, so its count can be short.", "Energies are from the valence-band top, and states are counted down to −12 eV. A shell may have gaps between its marks, so its centre is a mean and needn't be a level. Weight in a distant band can pull a mark far out, and the centre too.", "The shares of the highest filled and the lowest empty state are means over any states that are degenerate with them. Those within 0.3 eV can differ, since a flatter band nearby can outweigh that state.", "The rest of the states lies in shells that aren't named, such as most elements' outer s, or in no orbital, as between the atoms.", "These states are calculated without spin–orbit coupling, which would split Br 4p.", "The remaining notes are on the crystal's structure and ground state.", "In a crystal of molecules, the gap in r²SCAN+rVV10 was typically 35 to 45% narrower than by G₀W₀ in our tests."], "structure": {"cell": {"a": 7.958, "b": 8.223, "c": 9.282, "alpha": 66.04, "beta": 66.67, "gamma": 88.84}, "sites": [["C", "2i", 0.0194, 0.306, 0.4415], ["C", "2i", 0.0389, 0.1467, 0.5645], ["C", "2i", 0.1208, 0.9639, 0.2761], ["C", "2i", 0.1728, 0.4089, 0.2892], ["C", "2i", 0.2145, 0.0909, 0.5293], ["C", "2i", 0.2702, 0.2092, 1.0013], ["C", "2i", 0.302, 0.1443, 0.8614], ["C", "2i", 0.3466, 0.3569, 0.2556], ["C", "2i", 0.3671, 0.1972, 0.3738], ["C", "2i", 0.4173, 0.4424, 0.5852], ["C", "2i", 0.4638, 0.265, 0.6895], ["H", "2i", 0.1161, 0.6539, 0.5335], ["H", "2i", 0.1088, 0.8852, 0.7466], ["H", "2i", 0.175, 0.1395, 0.8426], ["H", "2i", 0.2563, 0.9225, 0.2608], ["H", "2i", 0.2527, 0.3509, 0.9542], ["H", "2i", 0.302, 0.4134, 0.558], ["H", "2i", 0.3288, 0.0054, 0.9091], ["H", "2i", 0.393, 0.1984, 0.0293], ["H", "2i", 0.3683, 0.52, 0.6618], ["H", "2i", 0.4202, 0.7051, 0.2843], ["H", "2i", 0.4665, 0.4398, 0.1369], ["H", "2i", 0.5015, 0.1545, 0.3488], ["H", "2i", 0.4863, 0.8083, 0.3911], ["O", "2i", 0.2359, 0.9372, 0.6423], ["N", "2i", 0.1048, 0.1061, 0.1585], ["Br", "2i", 0.1456, 0.6224, 0.1186]], "relaxed_in": "r²SCAN+rVV10", "starting_structure": "a measured one from the Crystallography Open Database"}, "values": {"filled_shells": {"C 2p": {"electrons_per_atom": 2.8, "centre_eV": -4.99, "lower_mark_eV": -9.3, "upper_mark_eV": -1.6}, "H 1s": {"electrons_per_atom": 0.7, "centre_eV": -5.41, "lower_mark_eV": -9.9, "upper_mark_eV": -2.3}, "O 2p": {"electrons_per_atom": 4.6, "centre_eV": -4.78, "lower_mark_eV": -9.1, "upper_mark_eV": -0.9}, "N 2p": {"electrons_per_atom": 3.4, "centre_eV": -3.74, "lower_mark_eV": -8.3, "upper_mark_eV": -1.0}, "Br 4p": {"electrons_per_atom": 5.0, "centre_eV": -2.64, "lower_mark_eV": -5.6, "upper_mark_eV": -1.4}}, "shares_within_0.3_eV_of_the_valence_band_top_percent": {"C 2p": 61, "O 2p": 20, "Br 4p": 14, "N 2p": 3, "the rest": 1}, "shares_within_0.3_eV_of_the_conduction_band_bottom_percent": {"C 2p": 69, "N 2p": 23, "O 2p": 2, "H 1s": 1, "the rest": 4}, "shares_of_the_highest_filled_state_percent": {"C 2p": 61, "O 2p": 21, "Br 4p": 15, "N 2p": 2, "the rest": 1}, "shares_of_the_lowest_empty_state_percent": {"C 2p": 66, "N 2p": 26, "O 2p": 2, "H 1s": 2, "the rest": 4}}, "ground_state": {"method": "r²SCAN+rVV10", "program": "our DFT code", "energy_above_hull_meV_per_atom": 205, "magnetic_order": "none"}, "notes_on_the_results": {"notes": ["The remaining notes are on the crystal's structure and ground state.", "Its volume ends 6% smaller than in the measured structure from which it began. The calculation leaves out thermal and zero-point expansion."]}, "run_times": {"this_property": ["Our DFT code, r²SCAN+rVV10 single point with density of states (54 atoms, 4×4×4 k-mesh, 8×8×8 k-mesh for the density of states): 2.2 min on 16 vCPUs (AMD EPYC)."]}}